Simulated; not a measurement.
{"series": "Atoms on a site of Ga, in monolayer GaSe", "what_changes": "what is put in", "about": "These values are gathered from the members' own records, and the series may have further members that aren't given here. A pair of members is compared in the methods that have both. The methods disagree on it if two put it in opposite orders, each by more than any stated margin, and it's otherwise too close to tell if one is within that margin. Signs are counted likewise. A percentage is null where the mean size is within the margin. Agreement between methods doesn't show that they're right.", "quantities": [{"quantity": "the neutral defect's formation energy, with every element from its own phase, in eV", "methods_and_checks": ["Plane-wave DFT, of single defects or pairs in free-standing monolayers, in cells of 72 to 252 sites at Γ, with no spin–orbit coupling. Each charge's lowest shape and spin was searched for, and charged cells are corrected to a lone defect. HSE06, r²SCAN+rVV10 and rev-vdW-DF2 are relaxed on their own lattices. The screened hybrid, whose exact exchange follows the sheet's screening, is a single point on HSE06's structure. X_Y is X on a site of Y, v a vacancy, ad an adatom and i an interstitial. The levels missed their lab check, by about 15% of the gap against 12 that were measured on substrates, and ordered those no better than chance. HSE06's type of doping was right in 24 of 26 cases. No formation energy was checked against a measurement."], "members": [{"member": "v_Ga", "HSE06": 3.14, "r²SCAN+rVV10": 2.95, "rev-vdW-DF2": 2.62}, {"member": "Be_Ga", "HSE06": 0.98, "r²SCAN+rVV10": 0.88, "rev-vdW-DF2": 0.77}, {"member": "B_Ga", "HSE06": 1.68, "r²SCAN+rVV10": 1.59, "rev-vdW-DF2": 1.48}, {"member": "C_Ga", "HSE06": 4.95, "r²SCAN+rVV10": 4.78, "rev-vdW-DF2": 4.62}, {"member": "Na_Ga", "note": "At the charge 0, r²SCAN+rVV10 has another shape or spin than HSE06, and rev-vdW-DF2 starts from that. At the charge 0 the same atoms were 0.5 eV lower as another defect, in HSE06, which isn't counted.", "HSE06": 1.13, "r²SCAN+rVV10": 1.09, "rev-vdW-DF2": 0.99}, {"member": "Mg_Ga", "HSE06": 0.27, "r²SCAN+rVV10": 0.2, "rev-vdW-DF2": 0.14}, {"member": "Si_Ga", "note": "In rev-vdW-DF2 a carrier spreads over the cell, unlike in HSE06.", "HSE06": 2.21, "r²SCAN+rVV10": 2.12, "rev-vdW-DF2": 1.73}, {"member": "P_Ga", "HSE06": 2.44, "r²SCAN+rVV10": 2.45, "rev-vdW-DF2": 2.19}, {"member": "Ti_Ga", "HSE06": 0.18, "r²SCAN+rVV10": 0.45, "rev-vdW-DF2": 0.59}, {"member": "V_Ga", "note": "Its reservoir is a metal that HSE06 suits poorly.", "HSE06": 0.28, "r²SCAN+rVV10": 0.93, "rev-vdW-DF2": 1.37}, {"member": "Cr_Ga", "note": "Its reservoir is a metal that HSE06 suits poorly.", "HSE06": 1.4, "r²SCAN+rVV10": 1.57, "rev-vdW-DF2": 1.92}, {"member": "Cu_Ga", "note": "At the charge 0, r²SCAN+rVV10 has another shape or spin than HSE06, and rev-vdW-DF2 starts from that.", "HSE06": 1.77, "r²SCAN+rVV10": 1.85, "rev-vdW-DF2": 1.66}, {"member": "Zn_Ga", "HSE06": 0.96, "r²SCAN+rVV10": 0.94, "rev-vdW-DF2": 0.85}, {"member": "Ge_Ga", "HSE06": 2.04, "r²SCAN+rVV10": 1.99, "rev-vdW-DF2": 1.62}, {"member": "As_Ga", "HSE06": 2.41, "r²SCAN+rVV10": 2.46, "rev-vdW-DF2": 2.2}, {"member": "Se_Ga", "HSE06": 2.92, "r²SCAN+rVV10": 2.89, "rev-vdW-DF2": 2.58}, {"member": "Nb_Ga", "HSE06": 1.8, "r²SCAN+rVV10": 1.94, "rev-vdW-DF2": 2.15}, {"member": "Mo_Ga", "HSE06": 2.9, "r²SCAN+rVV10": 3.06, "rev-vdW-DF2": 3.29}, {"member": "Ag_Ga", "note": "At the charge 0, r²SCAN+rVV10 has another shape or spin than HSE06, and rev-vdW-DF2 starts from that.", "HSE06": 2.14, "r²SCAN+rVV10": 2.29, "rev-vdW-DF2": 2.02}, {"member": "Cd_Ga", "HSE06": 1.28, "r²SCAN+rVV10": 1.25, "rev-vdW-DF2": 1.16}, {"member": "In_Ga", "HSE06": 0.24, "r²SCAN+rVV10": 0.18, "rev-vdW-DF2": 0.27}, {"member": "Sn_Ga", "HSE06": 1.89, "r²SCAN+rVV10": 1.79, "rev-vdW-DF2": 1.52}, {"member": "Sb_Ga", "HSE06": 2.54, "r²SCAN+rVV10": 2.56, "rev-vdW-DF2": 2.21}, {"member": "Ta_Ga", "HSE06": 2.52, "r²SCAN+rVV10": 2.61, "rev-vdW-DF2": 2.67}, {"member": "W_Ga", "HSE06": 4.01, "r²SCAN+rVV10": 4.1, "rev-vdW-DF2": 4.1}, {"member": "Re_Ga", "note": "Its reservoir is a metal that HSE06 suits poorly.", "HSE06": 4.01, "r²SCAN+rVV10": 4.17, "rev-vdW-DF2": 3.99}, {"member": "Pb_Ga", "HSE06": 1.97, "r²SCAN+rVV10": 1.91, "rev-vdW-DF2": 1.71}, {"member": "Bi_Ga", "HSE06": 2.32, "r²SCAN+rVV10": 2.34, "rev-vdW-DF2": 1.92}], "agreement": {"margin": 0.1, "all methods": {"on_each_member's_sign": {"agree": 28, "disagree": 0}, "on_each_pair's_order": {"agree": 324, "disagree": 17, "too_close_to_tell": 37}}, "r²SCAN+rVV10 against HSE06": {"on_each_member's_sign": {"agree": 28, "disagree": 0}, "on_each_pair's_order": {"agree": 346, "disagree": 1, "too_close_to_tell": 31}, "mean_difference": 0.0343, "mean_absolute_difference_as_percent_of_the_mean_size": 5.6, "mean_absolute_difference_in_changes_between_members_as_percent_of_their_mean_size": 12.6}, "rev-vdW-DF2 against HSE06": {"on_each_member's_sign": {"agree": 28, "disagree": 0}, "on_each_pair's_order": {"agree": 324, "disagree": 17, "too_close_to_tell": 37}, "mean_difference": -0.0729, "mean_absolute_difference_as_percent_of_the_mean_size": 14.4, "mean_absolute_difference_in_changes_between_members_as_percent_of_their_mean_size": 28.4}}}, {"quantity": "the (+1/0) level, in eV above the middle of each method's own gap", "methods_and_checks": ["Plane-wave DFT, of single defects or pairs in free-standing monolayers, in cells of 72 to 252 sites at Γ, with no spin–orbit coupling. Each charge's lowest shape and spin was searched for, and charged cells are corrected to a lone defect. HSE06, r²SCAN+rVV10 and rev-vdW-DF2 are relaxed on their own lattices. The screened hybrid, whose exact exchange follows the sheet's screening, is a single point on HSE06's structure. X_Y is X on a site of Y, v a vacancy, ad an adatom and i an interstitial. The levels missed their lab check, by about 15% of the gap against 12 that were measured on substrates, and ordered those no better than chance. HSE06's type of doping was right in 24 of 26 cases. No formation energy was checked against a measurement."], "members": [{"member": "v_Ga", "note": "HSE06's gap is 2.85 eV.", "HSE06": -0.7, "screened hybrid": -0.84, "r²SCAN+rVV10": -1.08, "rev-vdW-DF2": -0.81}, {"member": "Be_Ga", "note": "HSE06's gap is 2.85 eV. At the charge +1, r²SCAN+rVV10 has another shape or spin than HSE06, and rev-vdW-DF2 starts from that.", "HSE06": -0.74, "screened hybrid": -0.86, "r²SCAN+rVV10": -1.02, "rev-vdW-DF2": -0.73}, {"member": "B_Ga", "note": "HSE06's gap is 2.85 eV. In HSE06 and the screened hybrid the perfect sheet's own level for trapped holes is deeper than this one or within 0.2 eV of it, so in this step the defect holds them little better, if at all.", "HSE06": -1.6, "screened hybrid": -1.61, "r²SCAN+rVV10": -1.55, "rev-vdW-DF2": -1.21}, {"member": "C_Ga", "note": "HSE06's gap is 2.85 eV.", "HSE06": -0.2, "screened hybrid": -0.4, "r²SCAN+rVV10": -0.39, "rev-vdW-DF2": 0.01}, {"member": "Na_Ga", "note": "HSE06's gap is 2.85 eV. In HSE06 and the screened hybrid the perfect sheet's own level for trapped holes is deeper than this one or within 0.2 eV of it, so in this step the defect holds them little better, if at all. At the charge 0, r²SCAN+rVV10 has another shape or spin than HSE06, and rev-vdW-DF2 starts from that. At the charge 0 the same atoms were 0.5 eV lower as another defect, in HSE06, which isn't counted.", "HSE06": -1.71, "screened hybrid": -1.71, "r²SCAN+rVV10": -1.56, "rev-vdW-DF2": -1.21}, {"member": "Mg_Ga", "note": "HSE06's gap is 2.85 eV.", "HSE06": -0.89, "screened hybrid": -1.02, "r²SCAN+rVV10": -1.19, "rev-vdW-DF2": -0.86}, {"member": "Si_Ga", "note": "HSE06's gap is 2.85 eV. In rev-vdW-DF2 a carrier spreads over the cell, unlike in HSE06. In HSE06 the charge 0 is never the lowest (negative U).", "HSE06": 0.76, "screened hybrid": 0.73, "r²SCAN+rVV10": 0.58, "rev-vdW-DF2": 0.53}, {"member": "P_Ga", "note": "HSE06's gap is 2.85 eV.", "HSE06": -0.9, "screened hybrid": -0.91, "r²SCAN+rVV10": -0.95, "rev-vdW-DF2": -0.73}, {"member": "Ti_Ga", "note": "HSE06's gap is 2.85 eV.", "HSE06": -0.85, "screened hybrid": -0.82, "r²SCAN+rVV10": -0.67, "rev-vdW-DF2": -0.24}, {"member": "V_Ga", "note": "HSE06's gap is 2.85 eV. At the charge +1, r²SCAN+rVV10 has another shape or spin than HSE06, and rev-vdW-DF2 starts from that.", "HSE06": -1.4, "screened hybrid": -1.42, "r²SCAN+rVV10": -1.48, "rev-vdW-DF2": -0.89}, {"member": "Cr_Ga", "note": "HSE06's gap is 2.85 eV. At the charge +1, r²SCAN+rVV10 has another shape or spin than HSE06, and rev-vdW-DF2 starts from that.", "HSE06": -1.2, "screened hybrid": -1.41, "r²SCAN+rVV10": -1.29, "rev-vdW-DF2": -0.77}, {"member": "Cu_Ga", "note": "HSE06's gap is 2.85 eV. At the charge +1, r²SCAN+rVV10 has another shape or spin than HSE06, and rev-vdW-DF2 starts from that. At the charge 0, r²SCAN+rVV10 has another shape or spin than HSE06, and rev-vdW-DF2 starts from that.", "HSE06": -1.49, "screened hybrid": -1.45, "r²SCAN+rVV10": -1.6, "rev-vdW-DF2": -1.24}, {"member": "Zn_Ga", "note": "HSE06's gap is 2.85 eV.", "HSE06": -0.86, "screened hybrid": -1.02, "r²SCAN+rVV10": -1.25, "rev-vdW-DF2": -0.93}, {"member": "Ge_Ga", "note": "HSE06's gap is 2.85 eV.", "HSE06": 0.42, "screened hybrid": 0.38, "r²SCAN+rVV10": 0.26, "rev-vdW-DF2": 0.28}, {"member": "As_Ga", "note": "HSE06's gap is 2.85 eV.", "HSE06": -0.77, "screened hybrid": -0.79, "r²SCAN+rVV10": -0.83, "rev-vdW-DF2": -0.54}, {"member": "Se_Ga", "note": "HSE06's gap is 2.85 eV.", "HSE06": -0.94, "screened hybrid": -1.05, "r²SCAN+rVV10": -1.15, "rev-vdW-DF2": -0.86}, {"member": "Nb_Ga", "note": "HSE06's gap is 2.85 eV.", "HSE06": -0.86, "screened hybrid": -0.92, "r²SCAN+rVV10": -0.9, "rev-vdW-DF2": -0.45}, {"member": "Mo_Ga", "note": "HSE06's gap is 2.85 eV.", "HSE06": -0.61, "screened hybrid": -0.65, "r²SCAN+rVV10": -0.59, "rev-vdW-DF2": -0.21}, {"member": "Ag_Ga", "note": "HSE06's gap is 2.85 eV. In HSE06 and the screened hybrid the perfect sheet's own level for trapped holes is deeper than this one or within 0.2 eV of it, so in this step the defect holds them little better, if at all. At the charge +1, r²SCAN+rVV10 has another shape or spin than HSE06, and rev-vdW-DF2 starts from that. At the charge 0, r²SCAN+rVV10 has another shape or spin than HSE06, and rev-vdW-DF2 starts from that.", "HSE06": -1.62, "screened hybrid": -1.62, "r²SCAN+rVV10": -1.61, "rev-vdW-DF2": -1.25}, {"member": "Cd_Ga", "note": "HSE06's gap is 2.85 eV. At the charge +1, r²SCAN+rVV10 has another shape or spin than HSE06, and rev-vdW-DF2 starts from that.", "HSE06": -0.95, "screened hybrid": -1.13, "r²SCAN+rVV10": -1.35, "rev-vdW-DF2": -1.0}, {"member": "In_Ga", "note": "No such level was found in or near the gap."}, {"member": "Sn_Ga", "note": "HSE06's gap is 2.85 eV.", "HSE06": 0.42, "screened hybrid": 0.39, "r²SCAN+rVV10": 0.25, "rev-vdW-DF2": 0.33}, {"member": "Sb_Ga", "note": "HSE06's gap is 2.85 eV.", "HSE06": -0.59, "screened hybrid": -0.57, "r²SCAN+rVV10": -0.66, "rev-vdW-DF2": -0.51}, {"member": "Ta_Ga", "note": "HSE06's gap is 2.85 eV.", "HSE06": -0.49, "screened hybrid": -0.57, "r²SCAN+rVV10": -0.59, "rev-vdW-DF2": -0.2}, {"member": "W_Ga", "note": "HSE06's gap is 2.85 eV.", "HSE06": -0.38, "screened hybrid": -0.4, "r²SCAN+rVV10": -0.39, "rev-vdW-DF2": -0.07}, {"member": "Re_Ga", "note": "HSE06's gap is 2.85 eV.", "HSE06": -0.78, "screened hybrid": -0.77, "r²SCAN+rVV10": -0.82, "rev-vdW-DF2": -0.58}, {"member": "Pb_Ga", "note": "HSE06's gap is 2.85 eV.", "HSE06": 0.02, "screened hybrid": -0.03, "r²SCAN+rVV10": -0.11, "rev-vdW-DF2": -0.01}, {"member": "Bi_Ga", "note": "HSE06's gap is 2.85 eV.", "HSE06": -0.82, "screened hybrid": -0.84, "r²SCAN+rVV10": -0.86, "rev-vdW-DF2": -0.73}], "agreement": {"margin": 0.1, "all methods": {"on_each_member's_sign": {"agree": 24, "disagree": 0, "too_close_to_tell": 3}, "on_each_pair's_order": {"agree": 263, "disagree": 11, "too_close_to_tell": 77}}, "screened hybrid against HSE06": {"on_each_member's_sign": {"agree": 26, "disagree": 0, "too_close_to_tell": 1}, "on_each_pair's_order": {"agree": 291, "disagree": 0, "too_close_to_tell": 60}, "mean_difference": -0.0585, "mean_absolute_difference_as_percent_of_the_mean_size": 7.7, "mean_absolute_difference_in_changes_between_members_as_percent_of_their_mean_size": 11.9}, "r²SCAN+rVV10 against HSE06": {"on_each_member's_sign": {"agree": 26, "disagree": 0, "too_close_to_tell": 1}, "on_each_pair's_order": {"agree": 281, "disagree": 6, "too_close_to_tell": 64}, "mean_difference": -0.114, "mean_absolute_difference_as_percent_of_the_mean_size": 16.9, "mean_absolute_difference_in_changes_between_members_as_percent_of_their_mean_size": 24.7}, "rev-vdW-DF2 against HSE06": {"on_each_member's_sign": {"agree": 24, "disagree": 0, "too_close_to_tell": 3}, "on_each_pair's_order": {"agree": 267, "disagree": 8, "too_close_to_tell": 76}, "mean_difference": 0.18, "mean_absolute_difference_as_percent_of_the_mean_size": 27.4, "mean_absolute_difference_in_changes_between_members_as_percent_of_their_mean_size": 39.1}}}, {"quantity": "the (0/-1) level, in eV above the middle of each method's own gap", "methods_and_checks": ["Plane-wave DFT, of single defects or pairs in free-standing monolayers, in cells of 72 to 252 sites at Γ, with no spin–orbit coupling. Each charge's lowest shape and spin was searched for, and charged cells are corrected to a lone defect. HSE06, r²SCAN+rVV10 and rev-vdW-DF2 are relaxed on their own lattices. The screened hybrid, whose exact exchange follows the sheet's screening, is a single point on HSE06's structure. X_Y is X on a site of Y, v a vacancy, ad an adatom and i an interstitial. The levels missed their lab check, by about 15% of the gap against 12 that were measured on substrates, and ordered those no better than chance. HSE06's type of doping was right in 24 of 26 cases. No formation energy was checked against a measurement."], "members": [{"member": "v_Ga", "note": "HSE06's gap is 2.85 eV.", "HSE06": -0.65, "screened hybrid": -0.68, "r²SCAN+rVV10": -0.61, "rev-vdW-DF2": -0.28}, {"member": "Be_Ga", "note": "HSE06's gap is 2.85 eV.", "HSE06": -0.3, "screened hybrid": -0.27, "r²SCAN+rVV10": -0.36, "rev-vdW-DF2": -0.15}, {"member": "B_Ga", "note": "HSE06's gap is 2.85 eV. In HSE06 the perfect sheet's own level for trapped electrons is deeper than this one or within 0.2 eV of it, so in this step the defect holds them little better, if at all. At the charge -1 the carrier is lower when spread over the cell in HSE06 and r²SCAN+rVV10, where a higher state that holds it is counted. In HSE06 the charge -1 is never the lowest (negative U).", "HSE06": 1.85, "screened hybrid": 1.74, "r²SCAN+rVV10": 1.68, "rev-vdW-DF2": 1.92}, {"member": "C_Ga", "note": "HSE06's gap is 2.85 eV. At the charge -1, r²SCAN+rVV10 has another shape or spin than HSE06, and rev-vdW-DF2 starts from that.", "HSE06": 0.44, "screened hybrid": 0.47, "r²SCAN+rVV10": 0.35, "rev-vdW-DF2": 0.46}, {"member": "Na_Ga", "note": "HSE06's gap is 2.85 eV. At the charge 0, r²SCAN+rVV10 has another shape or spin than HSE06, and rev-vdW-DF2 starts from that. At the charge 0 the same atoms were 0.5 eV lower as another defect, in HSE06, which isn't counted.", "HSE06": 0.3, "screened hybrid": 0.21, "r²SCAN+rVV10": 0.14, "rev-vdW-DF2": 0.38}, {"member": "Mg_Ga", "note": "HSE06's gap is 2.85 eV.", "HSE06": -0.28, "screened hybrid": -0.25, "r²SCAN+rVV10": -0.37, "rev-vdW-DF2": -0.18}, {"member": "Si_Ga", "note": "HSE06's gap is 2.85 eV. In rev-vdW-DF2 a carrier spreads over the cell, unlike in HSE06. In HSE06 the charge 0 is never the lowest (negative U).", "HSE06": 0.69, "screened hybrid": 0.69, "r²SCAN+rVV10": 0.66, "rev-vdW-DF2": 0.96}, {"member": "P_Ga", "note": "HSE06's gap is 2.85 eV.", "HSE06": 1.1, "screened hybrid": 1.02, "r²SCAN+rVV10": 0.92, "rev-vdW-DF2": 1.13}, {"member": "Ti_Ga", "note": "HSE06's gap is 2.85 eV.", "HSE06": 0.61, "screened hybrid": 0.58, "r²SCAN+rVV10": 0.62, "rev-vdW-DF2": 0.91}, {"member": "V_Ga", "note": "HSE06's gap is 2.85 eV.", "HSE06": 0.51, "screened hybrid": 0.49, "r²SCAN+rVV10": 0.57, "rev-vdW-DF2": 0.86}, {"member": "Cr_Ga", "note": "HSE06's gap is 2.85 eV.", "HSE06": 0.0, "screened hybrid": 0.02, "r²SCAN+rVV10": 0.09, "rev-vdW-DF2": 0.4}, {"member": "Cu_Ga", "note": "HSE06's gap is 2.85 eV. At the charge 0, r²SCAN+rVV10 has another shape or spin than HSE06, and rev-vdW-DF2 starts from that.", "HSE06": 0.06, "screened hybrid": -0.16, "r²SCAN+rVV10": -0.03, "rev-vdW-DF2": 0.23}, {"member": "Zn_Ga", "note": "HSE06's gap is 2.85 eV.", "HSE06": -0.38, "screened hybrid": -0.36, "r²SCAN+rVV10": -0.45, "rev-vdW-DF2": -0.2}, {"member": "Ge_Ga", "note": "HSE06's gap is 2.85 eV.", "HSE06": 0.8, "screened hybrid": 0.83, "r²SCAN+rVV10": 0.72, "rev-vdW-DF2": 0.77}, {"member": "As_Ga", "note": "HSE06's gap is 2.85 eV.", "HSE06": 0.93, "screened hybrid": 0.88, "r²SCAN+rVV10": 0.75, "rev-vdW-DF2": 0.93}, {"member": "Se_Ga", "note": "HSE06's gap is 2.85 eV.", "HSE06": -0.27, "screened hybrid": -0.27, "r²SCAN+rVV10": -0.31, "rev-vdW-DF2": -0.02}, {"member": "Nb_Ga", "note": "HSE06's gap is 2.85 eV.", "HSE06": 1.02, "screened hybrid": 1.03, "r²SCAN+rVV10": 0.94, "rev-vdW-DF2": 1.08}, {"member": "Mo_Ga", "note": "HSE06's gap is 2.85 eV.", "HSE06": 0.58, "screened hybrid": 0.58, "r²SCAN+rVV10": 0.59, "rev-vdW-DF2": 0.87}, {"member": "Ag_Ga", "note": "HSE06's gap is 2.85 eV. At the charge 0, r²SCAN+rVV10 has another shape or spin than HSE06, and rev-vdW-DF2 starts from that.", "HSE06": 0.04, "screened hybrid": -0.17, "r²SCAN+rVV10": -0.13, "rev-vdW-DF2": 0.16}, {"member": "Cd_Ga", "note": "HSE06's gap is 2.85 eV.", "HSE06": -0.4, "screened hybrid": -0.38, "r²SCAN+rVV10": -0.48, "rev-vdW-DF2": -0.23}, {"member": "In_Ga", "note": "HSE06's gap is 2.85 eV. In HSE06 and the screened hybrid the perfect sheet's own level for trapped electrons is deeper than this one or within 0.2 eV of it, so in this step the defect holds them little better, if at all. At the charge -1 the carrier is lower when spread over the cell in HSE06, where a higher state that holds it is counted.", "HSE06": 1.8, "screened hybrid": 1.83, "r²SCAN+rVV10": 1.64}, {"member": "Sn_Ga", "note": "HSE06's gap is 2.85 eV.", "HSE06": 0.88, "screened hybrid": 0.93, "r²SCAN+rVV10": 0.78, "rev-vdW-DF2": 0.79}, {"member": "Sb_Ga", "note": "HSE06's gap is 2.85 eV.", "HSE06": 0.92, "screened hybrid": 0.88, "r²SCAN+rVV10": 0.76, "rev-vdW-DF2": 1.0}, {"member": "Ta_Ga", "note": "HSE06's gap is 2.85 eV.", "HSE06": 1.05, "screened hybrid": 1.15, "r²SCAN+rVV10": 0.89, "rev-vdW-DF2": 0.76}, {"member": "W_Ga", "note": "HSE06's gap is 2.85 eV. At the charge -1, r²SCAN+rVV10 has another shape or spin than HSE06, and rev-vdW-DF2 starts from that.", "HSE06": 0.79, "screened hybrid": 0.8, "r²SCAN+rVV10": 0.64, "rev-vdW-DF2": 0.55}, {"member": "Re_Ga", "note": "HSE06's gap is 2.85 eV. At the charge -1, r²SCAN+rVV10 has another shape or spin than HSE06, and rev-vdW-DF2 starts from that.", "HSE06": 0.65, "screened hybrid": 0.6, "r²SCAN+rVV10": 0.71, "rev-vdW-DF2": 0.91}, {"member": "Pb_Ga", "note": "HSE06's gap is 2.85 eV. At the charge -1, r²SCAN+rVV10 has another shape or spin than HSE06, and rev-vdW-DF2 starts from that.", "HSE06": 0.6, "screened hybrid": 0.62, "r²SCAN+rVV10": 0.56, "rev-vdW-DF2": 0.62}, {"member": "Bi_Ga", "note": "HSE06's gap is 2.85 eV. At the charge -1, r²SCAN+rVV10 has another shape or spin than HSE06, and rev-vdW-DF2 starts from that.", "HSE06": 1.12, "screened hybrid": 1.1, "r²SCAN+rVV10": 0.95, "rev-vdW-DF2": 1.2}], "agreement": {"margin": 0.1, "all methods": {"on_each_member's_sign": {"agree": 24, "disagree": 2, "too_close_to_tell": 2}, "on_each_pair's_order": {"agree": 285, "disagree": 20, "too_close_to_tell": 73}}, "screened hybrid against HSE06": {"on_each_member's_sign": {"agree": 25, "disagree": 0, "too_close_to_tell": 3}, "on_each_pair's_order": {"agree": 328, "disagree": 0, "too_close_to_tell": 50}, "mean_difference": -0.0196, "mean_absolute_difference_as_percent_of_the_mean_size": 7.1, "mean_absolute_difference_in_changes_between_members_as_percent_of_their_mean_size": 10.1}, "r²SCAN+rVV10 against HSE06": {"on_each_member's_sign": {"agree": 25, "disagree": 0, "too_close_to_tell": 3}, "on_each_pair's_order": {"agree": 321, "disagree": 0, "too_close_to_tell": 57}, "mean_difference": -0.08, "mean_absolute_difference_as_percent_of_the_mean_size": 14.6, "mean_absolute_difference_in_changes_between_members_as_percent_of_their_mean_size": 12.8}, "rev-vdW-DF2 against HSE06": {"on_each_member's_sign": {"agree": 23, "disagree": 0, "too_close_to_tell": 4}, "on_each_pair's_order": {"agree": 270, "disagree": 16, "too_close_to_tell": 65}, "mean_difference": 0.117, "mean_absolute_difference_as_percent_of_the_mean_size": 26.0, "mean_absolute_difference_in_changes_between_members_as_percent_of_their_mean_size": 27.9}}}]}